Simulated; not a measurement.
{"formula": "Ca2LaAgF8", "space_group": "I4/mmm", "property": "phonon spectrum", "method": {"name": "harmonic phonons by finite displacements in r²SCAN", "program": "The DFT code for the forces and phonopy 4.13 for the interpolation, with our own scripts for the force constants and sums", "known_error": "In our tests of r²SCAN on insulators without moments, the highest optical frequency at Γ, without any longitudinal shift, was typically 1.3% from the measured one (91 crystals) and the entropy at 298 K 1.2% (62), with nine in ten within about 6 and 4%, but one soft polar mode was 30% too low."}, "notes": ["The force constants are from frozen waves at 4 distinct wavevectors, on a superlattice that is at least 11 Å across.", "The LO–TO splitting is from Born charges and ε∞ found by perturbation theory with r²SCAN.", "The optical frequencies at Γ are without the shift of the longitudinal modes.", "The sums over the modes are given whether or not the crystal survives to each temperature, and leave out anharmonicity and thermal expansion.", "An instability between the calculated wavevectors could be missed, as could a weak one to a uniform strain.", "The Debye temperature is that of a Debye spectrum with the same mean frequency, and can lie far from the usual one, which rests on the sound waves.", "The dispersion's lines are in the reciprocal axes of the conventional cell, and run from Γ up to the wave that doubles the primitive cell. A point with * is interpolated, which is least sure for the lowest branches, and can make a real mode imaginary. At ζ = 0 the longitudinal modes have their shift for that direction.", "Wavevectors q are in the reciprocal axes of the conventional cell.", "The remaining notes are on the crystal's structure and ground state.", "r²SCAN puts Cu's and Ag's filled d levels too high, so such a compound's gap is typically 1 to 2 eV too narrow, and can close."], "values": {"has_imaginary_modes": false, "highest_frequency_cm-1": 443, "optical_frequencies_at_gamma_cm-1": [93, 101, 101, 101, 128, 151, 152, 152, 152, 163, 163, 189, 195, 210, 210, 212, 243, 243, 243, 243, 268, 268, 268, 311, 312, 312, 316, 325, 325, 337, 340, 352, 421], "highest_longitudinal_frequency_at_gamma_cm-1": 442, "frequencies_at_zone_boundary_cm-1": {"q = (0, 0, 1)": [59, 59, 86, 90, 90, 104, 104, 121, 135, 139, 146, 157, 167, 167, 183, 184, 184, 193, 237, 237, 239, 264, 264, 280, 288, 288, 299, 306, 313, 313, 327, 327, 362, 378, 416, 443], "q = (1/2, 0, 1/2)": [70, 76, 76, 77, 88, 116, 121, 138, 153, 155, 176, 178, 191, 191, 195, 220, 222, 224, 233, 236, 240, 240, 258, 261, 276, 277, 297, 301, 304, 310, 313, 331, 343, 373, 406, 415], "q = (1/2, 1/2, 0)": [72, 72, 77, 78, 103, 128, 129, 132, 132, 169, 191, 212, 217, 219, 226, 230, 235, 239, 239, 243, 243, 251, 267, 274, 281, 284, 287, 292, 293, 294, 295, 331, 343, 350, 358, 410]}, "dispersion_cm-1": {"(ζ, 0, 0)": {"ζ = 0": [0, 0, 0, 93, 101, 101, 103, 128, 151, 152, 152, 152, 163, 163, 189, 195, 210, 212, 215, 243, 243, 243, 268, 268, 268, 309, 311, 312, 316, 325, 325, 337, 340, 352, 421, 427], "ζ = 1/2*": [64, 70, 81, 85, 95, 105, 111, 144, 148, 165, 169, 175, 184, 202, 212, 212, 213, 226, 227, 234, 242, 244, 259, 266, 269, 286, 295, 300, 301, 312, 316, 328, 339, 380, 403, 417], "ζ = 1": [59, 59, 86, 90, 90, 104, 104, 121, 135, 139, 146, 157, 167, 167, 183, 184, 184, 193, 237, 237, 239, 264, 264, 280, 288, 288, 299, 306, 313, 313, 327, 327, 362, 378, 416, 443]}, "(ζ, ζ, 0)": {"ζ = 0": [0, 0, 0, 93, 101, 101, 103, 128, 151, 152, 152, 152, 163, 163, 189, 195, 210, 212, 215, 243, 243, 243, 268, 268, 268, 309, 311, 312, 316, 325, 325, 337, 340, 352, 421, 427], "ζ = 1/4*": [54, 54, 88, 88, 92, 99, 118, 131, 162, 173, 179, 182, 185, 190, 200, 200, 214, 216, 230, 232, 247, 248, 253, 266, 278, 297, 302, 307, 313, 314, 317, 330, 331, 352, 406, 416], "ζ = 1/2": [72, 72, 77, 78, 103, 128, 129, 132, 132, 169, 191, 212, 217, 219, 226, 230, 235, 239, 239, 243, 243, 251, 267, 274, 281, 284, 287, 292, 293, 294, 295, 331, 343, 350, 358, 410]}, "(0, 0, ζ)": {"ζ = 0": [0, 0, 0, 93, 101, 101, 101, 128, 151, 152, 152, 152, 163, 163, 189, 195, 210, 210, 243, 243, 243, 243, 247, 268, 268, 311, 312, 312, 316, 325, 325, 330, 340, 352, 421, 442], "ζ = 1/2*": [38, 38, 77, 98, 98, 99, 120, 121, 121, 124, 145, 154, 175, 175, 186, 191, 191, 213, 227, 238, 238, 255, 255, 280, 280, 300, 309, 310, 313, 313, 326, 326, 358, 364, 420, 442], "ζ = 1": [59, 59, 86, 90, 90, 104, 104, 121, 135, 139, 146, 157, 167, 167, 183, 184, 184, 193, 237, 237, 239, 264, 264, 280, 288, 288, 299, 306, 313, 313, 327, 327, 362, 378, 416, 443]}}, "density_of_states": {"bin_width_cm-1": 25, "percent_of_modes": [0, 1, 5, 8, 5, 5, 7, 8, 10, 10, 7, 10, 11, 3, 3, 1, 4, 0]}, "mean_frequency_cm-1": 224, "mean_frequency_by_element_cm-1": {"Ag": 91, "Ca": 214, "La": 144, "F": 254}, "debye_temperature_of_the_mean_frequency_K": 430, "widest_gap_cm-1": 0, "zero_point_energy_meV_per_atom": 41.7, "vibrational_free_energy_meV_per_atom": {"50 K": 41, "100 K": 39, "200 K": 25, "298 K": 2, "600 K": -111, "1000 K": -320}, "vibrational_entropy_J_per_K_mol_atoms": {"50 K": 2.0, "100 K": 7.5, "200 K": 18.7, "298 K": 27.1, "600 K": 43.6, "1000 K": 56.1}, "isochoric_heat_capacity_J_per_K_mol_atoms": {"50 K": 4.4, "100 K": 12.0, "200 K": 19.8, "298 K": 22.4, "600 K": 24.3, "1000 K": 24.7}, "isochoric_specific_heat_at_298_K_J_per_g_K": 0.56, "mean_on_site_force_constant_N_per_m": {"Ag": 62, "Ca": 121, "La": 231, "F": 80}, "rms_displacement_along_one_axis_at_298_K_Å": {"Ag": 0.106, "Ca": 0.088, "La": 0.08, "F": 0.107}, "rms_displacement_along_one_axis_at_0_K_Å": {"Ag": 0.044, "Ca": 0.048, "La": 0.034, "F": 0.064}, "rms_displacement_by_axis_at_298_K_Å": {"Ag": {"c": 0.107, "perpendicular to c": 0.106}, "Ca": {"c": 0.088, "perpendicular to c": 0.087}, "La": {"c": 0.073, "perpendicular to c": 0.083}, "F": {"c": 0.109, "perpendicular to c": 0.106}}}, "structure": {"cell": {"a": 5.569, "c": 11.314}, "sites": [["Ag", "2a", 0, 0, 0], ["Ca", "4d", 0, 0.5, 0.25], ["La", "2b", 0, 0, 0.5], ["F", "16m", 0.2421, 0.2421, 0.3681]], "relaxed_in": "r²SCAN", "starting_structure": "a calculated one, made by putting other elements into a structure from the Materials Project or the Crystallography Open Database and relaxing it with the learned potential PET-OMat"}, "ground_state": {"method": "r²SCAN", "program": "dft", "energy_above_hull_meV_per_atom": 38, "magnetic_order": "none"}, "notes_on_the_results": {"notes": ["The zone's boundary is listed only where a wave doubles the cell. The softest mode there has 49% of its kinetic energy on Ag, 33% on La and 17% on F, and moves the atoms mostly perpendicular to c. Ag moves furthest.", "The spectrum has no gap wider than 6 cm⁻¹."]}, "run_times": {"this_property": ["r²SCAN single point, 32 runs: from 11 s (12 atoms, 4×4×4 k-mesh) to 30 s (24 atoms, 32 k-points) on 4 vCPUs (AMD EPYC), summing to 12 min.", "r²SCAN DFPT permittivity and Born charges with their ground state (12 atoms, 75 k-points, further k-points of its own for the field's response): 11 s on 16 vCPUs (AMD EPYC).", "phonopy, phonon spectrum and thermal properties from given force constants (12 atoms): 3 s on 4 vCPUs (AMD EPYC).", "phonopy, phonon density of states from given force constants (12 atoms): 2 s on 4 vCPUs (AMD EPYC).", "phonopy, phonon dispersion from given force constants (12 atoms): 1 s on 4 vCPUs (AMD EPYC).", "Together these used 51 vCPU-minutes."]}}